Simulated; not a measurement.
{"formula": "Pt3Ag", "space_group": "Pm-3m", "property": "lattice thermal conductivity", "of": {"temperature_K": 600}, "method": {"name": "the phonons' Boltzmann equation with three-phonon, four-phonon and isotope scattering but none by electrons, and wave-like tunnelling between branches, on forces from r²SCAN", "program": "The DFT code, phono3py 4.13 and FourPhonon 1.3, with our own scripts for the force constants", "known_error": "In our test on six metals, against the lattice's part in published calculations that have the electrons' scattering, three came within 15% and three were about 2 to 4 times too high, and four carbides and nitrides that we checked for their high values were 4 to 9 times too high."}, "notes": ["The conductivity is a mean over directions, for the perfect lattice as it is at 0 K, whether or not that survives to this temperature.", "The force constants were fitted to the forces in 72 randomly displaced supercells, without the long-range forces of Born charges, which need a gap.", "In r²SCAN the crystal has no gap, or one of under 0.1 eV. Heat that electrons carry, which is most of a good metal's, is left out, and so is their scattering of phonons. In our test, InAs, InSb and black phosphorus, whose calculated gaps are under 0.1 eV, came within 13% of their measured conductivities. Cu, TiC and θ-TaN came within 15% of the lattice's part in published calculations that have that scattering, but W was 4 times as high. Al was about 2 to 3.5 times as high as published even without it. TiN, HfN, TaC and NbC, which were checked for their high values, were 4 to 9 times as high as published lattice parts.", "The strongest bonds set the cubic forces' share, which says little of a loosely held atom.", "The carriers' medians are weighted by the heat that each mode carries, and that of the free path needn't be the product of the other two. These medians follow whichever modes still carry the heat, so more scattering can raise them.", "Branches are counted from the lowest at each wavevector.", "The phonons' mesh has 3,375 wavevectors, and a listed mode's share of the heat is that of all its equivalent wavevectors together. The modes nearest Γ also stand for the longer waves that the mesh misses, so their shares, and those of the lowest frequencies, depend on the mesh. The four-phonon rates are sampled at random, so the lifetime and share of a mode that is scattered mostly that way can be far off.", "Tunnelling between branches is in the conductivity, and is left out of the shares of the heat and of the medians. Tunnelling isn't calculated again for any figure in grains, with one isotope or without four-phonon scattering.", "The grains' walls are taken to scatter every phonon.", "The heat capacity and the diffusivity too are the vibrations' alone.", "The supercells' electrons are smeared by 0.2 eV, which weakens any anomaly that comes from the Fermi surface.", "Wavevectors q are in the reciprocal axes of the conventional cell.", "The values leave out spin–orbit coupling.", "The remaining notes are on the crystal's structure and ground state.", "A real form can lie above another if it is made at high pressure or temperature. DFT can also misrank two forms, as r²SCAN puts rutile above anatase, and hcp Co above bcc."], "caution": "Some of these results are doubtful; see the notes after them.", "values": {"conductivity_W_per_m_K": 2.5, "isotopically_pure_conductivity_W_per_m_K": 2.5, "conductivity_in_100_nm_grains_W_per_m_K": 2.2, "lattice_thermal_diffusivity_mm2_per_s": 0.96, "isochoric_heat_capacity_MJ_per_m3_K": 2.63, "heat_carriers": {"median_free_path_nm": 5.5, "median_speed_km_per_s": 1.7, "median_lifetime_ps": 2.9, "percent_of_heat_capacity_that_carries_half_the_heat": 4.0}, "frequency_below_which_heat_is_carried_cm-1": {"50%": 61, "90%": 120}, "percent_of_heat_by_frequency_cm-1": {"0 to 40": 29, "40 to 60": 20, "60 to 80": 16, "80 to 100": 14, "100 to 120": 11, "120 to 140": 6, "over 140": 5}, "percent_of_heat_by_branch": {"1": 20, "2": 19, "3": 35, "4": 5, "5": 4, "6": 2, "7 to 12": 16}, "modes_that_carry_the_most_heat": [{"branch": 3, "at": "q = (1/15, 0, 0)", "equivalent_wavevectors": 6, "frequency_cm-1": 21, "speed_km_per_s": 3.8, "lifetime_ps": 52, "percent_of_heat": 7.0}, {"branch": 3, "at": "q = (1/15, 1/15, 0)", "equivalent_wavevectors": 12, "frequency_cm-1": 32, "speed_km_per_s": 3.9, "lifetime_ps": 21, "percent_of_heat": 5.1}, {"branch": 3, "at": "q = (2/15, 1/15, 0)", "equivalent_wavevectors": 24, "frequency_cm-1": 48, "speed_km_per_s": 3.6, "lifetime_ps": 9.8, "percent_of_heat": 3.3}, {"branch": 3, "at": "q = (1/15, 1/15, 1/15)", "equivalent_wavevectors": 8, "frequency_cm-1": 39, "speed_km_per_s": 3.9, "lifetime_ps": 14, "percent_of_heat": 2.1}, {"branch": 3, "at": "q = (2/15, 1/15, 1/15)", "equivalent_wavevectors": 24, "frequency_cm-1": 54, "speed_km_per_s": 3.7, "lifetime_ps": 5.8, "percent_of_heat": 1.9}, {"branch": 3, "at": "q = (2/15, 0, 0)", "equivalent_wavevectors": 6, "frequency_cm-1": 42, "speed_km_per_s": 3.6, "lifetime_ps": 16, "percent_of_heat": 1.4}, {"branch": 3, "at": "q = (1/5, 1/15, 0)", "equivalent_wavevectors": 24, "frequency_cm-1": 66, "speed_km_per_s": 3.4, "lifetime_ps": 4.8, "percent_of_heat": 1.3}, {"branch": 1, "at": "q = (2/15, 1/15, 0)", "equivalent_wavevectors": 24, "frequency_cm-1": 21, "speed_km_per_s": 1.9, "lifetime_ps": 11, "percent_of_heat": 1.0}], "heat_capacity_weighted_anharmonic_linewidth_percent_of_frequency": 4.1, "cubic_forces_at_classical_thermal_displacements_percent_of_harmonic": 22, "four_phonon_percent_of_heat_carrying_phonons_scattering": 16, "tunnelling_percent_of_conductivity": 8}, "structure": {"cell": {"a": 3.968}, "sites": [["Pt", "3c", 0, 0.5, 0.5], ["Ag", "1a", 0, 0, 0]], "relaxed_in": "r²SCAN", "starting_structure": "a calculated one from the Materials Project"}, "ground_state": {"method": "r²SCAN", "program": "dft", "energy_above_hull_meV_per_atom": 44, "magnetic_order": "none"}, "notes_on_the_results": {"notes": ["The conductivity would be 21% higher without four-phonon scattering, and 2% lower in the relaxation-time approximation.", "Our own correction for the longest sound waves, which phono3py's mesh samples poorly, gives 7% of the conductivity.", "At 600 K its phonons are strongly damped. Heat then also shifts their frequencies, which is left out, and can change the value by a third or more.", "A separate calculation of its harmonic spectrum, by frozen waves, found no imaginary mode at its own wavevectors.", "The remaining notes are on the crystal's structure and ground state.", "Another structure of this formula, one from Alexandria in space group R-3m, lies 16 meV per atom below the crystal."]}, "run_times": {"this_property": ["Drawing of randomly displaced supercells: 1 s on 4 vCPUs (AMD EPYC).", "r²SCAN single point, 68 runs: from 12 s (20 atoms, 60 k-points) to 44 s (32 atoms, 80 k-points) on 16 vCPUs, summing to 25 min.", "r²SCAN single point, 8 runs (16 atoms): from 22 s (4×4×4 k-mesh) to 30 s (75 k-points) on 4 vCPUs (AMD EPYC), summing to 3.7 min.", "phono3py and FourPhonon, phonon Boltzmann transport with three-phonon scattering and randomly sampled four-phonon processes, after a fit of force constants to given forces (4 atoms, 3,375 three-phonon q-points): 1.9 min on 16 vCPUs (AMD EPYC).", "Together these used 7.5 vCPU-hours."]}}